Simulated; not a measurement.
{"formula": "TmH2", "space_group": "Fm-3m", "property": "phonon-limited electrical resistivity", "method": {"name": "Harmonic phonons and their coupling to the electrons by linear response in r²SCAN, without spin–orbit coupling, and then the Boltzmann equation, whose result our own script scales to the converged plasma energy", "program": "our DFT code", "known_error": "In our tests it gave 0.35 to 1.6 times the measured resistivities of 37 compounds, and typically 0.85 times, but no crystal in those tests has 4f moments."}, "notes": ["The mesh of phonons stands for a supercell 14 Å wide. The electrons' smearing of 0.4 eV, with which the phonons were calculated, can hide a weak charge-density wave. For the sums over the Fermi surface, the phonons and their coupling were interpolated onto a much denser mesh.", "The wire is a square one along an edge of the cubic cell, whose walls scatter every electron diffusely. Wires in other directions may differ: in our two tests on cubic metals, they gave up to 7% more in NiAl, and about twice as much in ReO₃.", "The 4f moments of Tm, which would scatter the carriers too, are left out.", "In our tests on 20 superconductors, λ in r²SCAN was typically 1.5 times the value inferred from experiment.", "The remaining notes are on the crystal's structure and ground state.", "Tm is calculated as trivalent, with its 4f electrons held in the core, so their moment and levels are left out. Its PAW file is pslibrary's, regenerated with an added f projector that was set by agreement with VASP."], "caution": "Some of these results are doubtful; see the notes after them.", "values": {"resistivity_300K_microohm_cm": 14, "resistivity_rise_300K_percent_per_K": 0.4, "resistivity_77K_microohm_cm": 2.4, "resistivity_of_8nm_wire_along_best_of_three_axes_300K_microohm_cm": 25, "current_weighted_mean_free_path_300K_nm": 10, "drude_lifetime_300K_fs": 13, "electronic_thermal_conductivity_by_wiedemann_franz_300K_W_per_m_K": 51, "plasma_energy_eV": 5.1, "root_mean_square_fermi_speed_1e6_m_per_s": 0.75, "states_of_both_spins_at_fermi_level_per_eV_per_atom": 0.19, "electron_phonon_coupling_lambda": 0.32, "transport_electron_phonon_coupling": 0.41, "phonon_energy_below_which_half_of_the_transport_coupling_lies_meV": 15, "phonon_energy_below_which_half_of_the_resistivity_at_77K_lies_meV": 15}, "structure": {"cell": {"a": 5.06}, "sites": [["Tm", "4a", 0, 0, 0], ["H", "8c", 0.25, 0.25, 0.25]], "relaxed_in": "r²SCAN", "starting_structure": "a measured one from the Crystallography Open Database"}, "ground_state": {"method": "r²SCAN", "program": "our DFT code", "energy_above_hull_meV_per_atom": 0, "magnetic_order_without_4f_moments": "none"}, "notes_on_the_results": {"notes": ["In μΩ cm, the resistivity is 1207 times the transport coupling, λ_tr, over the square of the plasma energy in eV, times 0.78 for how fully 300 K excites the phonons, and times 0.96 for the rest: the current favours the states that scatter least, and the bands change within kT of the Fermi level. The rise with temperature and the value at 77 K are by Ziman's formula, which at 77 K lay 10 to 80% above the full Boltzmann equation in our tests.", "The mean free path isn't scaled to the converged plasma energy, and its convergence with the mesh for the Fermi surface wasn't checked. With an eighth of the points on the mesh for the Fermi surface, the resistivity comes out 1% lower, and the wire's differs by 1%. The full mesh's density of states is within 3% of the converged one. The phonons' own mesh wasn't refined."]}, "run_times": {"this_property": ["Our DFT code, r²SCAN single point (3 atoms, 7×7×7 k-mesh): 4 s on 4 vCPUs (Intel Xeon).", "Our DFT code, r²SCAN relaxation, 2 runs (3 atoms, 2 steps): 6 s (11×11×11 k-mesh) and 9 s (19×19×19 k-mesh) on 4 vCPUs (Intel Xeon).", "Our DFT code, r²SCAN DFPT electron–phonon coupling with its ground state, Boltzmann resistivity and Eliashberg equations (3 atoms, 12×12×12 k-mesh, 4×4×4 q-mesh, 34×34×34 fine k- and q-mesh): 3.5 min on 16 vCPUs (Intel Xeon).", "Together these used 58 vCPU-minutes."]}}